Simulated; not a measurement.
{"formula": "NiAuGa2Te4", "space_group": "I-4", "property": "magnetic ground state among collinear orders", "method": {"name": "r²SCAN+rVV10", "program": "dft", "known_error": "On metals of V to Ni other than oxides and halides in our tests, it told rightly whether a magnet has a net moment or is an antiferromagnet in 82 of 96, made strong magnets' net moments 14% too large on average, and gave moments to 13 of 22 that have no magnetic order. Its competing phases and elements may have used any of our builds. Put on one zero, their energies agreed within 0.13 meV per atom in nine of ten, but about one magnetic run in fifty ended in another state."}, "notes": ["The moments are spins alone, and a site's is that within a sphere whose radius is about 0.4 of its atom's shortest bond.", "The values with spin–orbit coupling rest on a further run, with no atom moved and the spins started along c. All the others leave it out.", "Plain r²SCAN's moments in the antiferromagnetic metals that we tested were about right where the measured ones are large, but 1 to 2 μB too high where those are about 2 μB or less. Plain r²SCAN also gives moments, small or large, to many metals that have no magnetic order."], "caution": "Some of these results are doubtful; see the notes after them.", "structure": {"cell": {"a": 6.142, "c": 11.793}, "sites": [["Ni", "2a", 0, 0, 0], ["Au", "2c", 0, 0.5, 0.25], ["Ga", "2b", 0, 0, 0.5], ["Ga", "2d", 0, 0.5, 0.75], ["Te", "8g", 0.2355, 0.2443, 0.8824]], "relaxed_in": "r²SCAN+rVV10", "starting_structure": "a calculated one from the Open Quantum Materials Database"}, "values": {"magnetic_order": "antiferromagnetic", "kind_of_order_is_decided_in_this_method": true, "net_moment_μB_per_formula_unit": 0.0, "site_moments_μB": {"Ni": [0.68, -0.68]}, "with_spin_orbit": {"sizes_of_spin_moments_μB": {"Ni": 0.65}}, "without_it_on_the_same_k_points": {"sizes_of_spin_moments_μB": {"Ni": 0.67}}, "list_of_orders": [{"order": "the ground state's order (spins opposed in all of the Ni–Ni pairs at 6.14 Å and half at 7.32 Å)", "energy_meV_per_magnetic_atom": -10.6}, {"order": "spins opposed in half of the Ni–Ni pairs at 6.14 Å and half at 7.32 Å", "energy_meV_per_magnetic_atom": -2.3}, {"order": "parallel spins", "energy_meV_per_magnetic_atom": 0}, {"order": "spins opposed in none of the Ni–Ni pairs at 6.14 Å and all at 7.32 Å", "energy_meV_per_magnetic_atom": 1.0}]}, "ground_state": {"method": "r²SCAN+rVV10", "program": "dft", "energy_above_hull_meV_per_atom": 90}, "notes_on_the_results": {"notes": ["By their coarse meshes of k-points, the list's energies can be several meV off.", "Spins are opposed in all of the Ni–Ni pairs at 6.14 Å and in half at 7.32 Å. The spins form alternating (110) layers, 4.3 Å apart. With its spins parallel, the net moment is 0.99 μB per formula unit, which counts the spin outside the spheres too.", "This is the lowest state found from five collinear starts. The list's distances and energies, per Ni, are from rougher runs with fewer k-points, on the structure relaxed from parallel spins. With the full k-points, and relaxed only where that promised a gain, this state lies 5.9 meV per Ni below parallel spins. Relaxing this order promised next to no gain, so its structure is the one to which the parallel start relaxed. The list leaves out the state without moments, which lies at +71."]}}